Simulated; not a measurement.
{"formula": "DyIr3B2", "space_group": "P6/mmm", "property": "Seebeck coefficient against doping and temperature", "of": {"carriers": "holes"}, "method": {"name": "Boltzmann equation at a constant relaxation time, on HSE06's bands without spin–orbit coupling, as our own script fitted them to its levels and r²SCAN's", "program": "Our DFT code and BoltzTraP2 26.3.1", "known_error": "In our tests on five undoped semimetals at 300 K, it had the wrong sign in two, and missed the measured coefficients by 8 to 79 μV/K, while it gave another, Fe₂VAl, a false gap of about 1 eV. In later tests with our DFT code on ScAs and WSi₂, whose bands overlap by over 1 eV, it had the right signs, and missed their small coefficients by up to 7 μV/K. Our only test on a doped crystal whose bands overlap by over 0.1 eV in r²SCAN was Cu₃SbSe₄, which is really a semiconductor, and there it missed measured coefficients by up to 370 μV/K. Those tests were with spin–orbit coupling."}, "notes": ["Each mass is that of one parabolic band with as many holes and the same conductivity or Seebeck coefficient. Those are of the holes alone, and count the undoped crystal's own among them.", "The values without an axis are for grains of all orientations side by side.", "While one sign of carrier conducts, the coefficient depends on how the relaxation time changes with energy, and not on its length. The second set of values has scattering in proportion to the density of states, which in doped crystals missed measurements by more, nearly always falling short, and sometimes had the wrong sign. Among undoped semimetals it had the measured sign in CoSi, NbP, NbAs, TaAs and ScAs, but on r²SCAN's bands not in Fe₂VAl.", "Doping only moves the Fermi level in the static crystal's bands, which is crude at 10²¹ per cm³. Phonon drag and polarons are left out, and whether the crystal can be so doped or so heated isn't calculated.", "The remaining notes are on the crystal's structure and ground state.", "Dy is calculated as trivalent, with its 4f electrons held in the core, so their moment and levels are left out. Its PAW file is pslibrary's, regenerated with an added f projector that was set by agreement with VASP.", "The ground state's values with spin–orbit coupling are our DFT code's without it, plus the changes that VASP finds in r²SCAN, since our DFT code can't add it with our PAW files that hold 4f electrons in the core."], "caution": "Some of these results are doubtful; see the notes after them.", "values": {"net_doping_per_cm3": [1e+18, 1e+19, 1e+20, 1e+21], "seebeck_coefficient_microvolt_per_K": {"300 K": [-6, -6, -6, -5], "600 K": [-12, -12, -12, -12], "900 K": [-17, -17, -17, -16]}, "seebeck_coefficient_with_scattering_by_density_of_states_microvolt_per_K": {"300 K": [-10, -10, -10, -11], "600 K": [-18, -18, -19, -19], "900 K": [-22, -22, -23, -24]}, "seebeck_coefficient_by_axis_microvolt_per_K": {"a": {"300 K": [-5, -5, -5, -9], "600 K": [-10, -10, -11, -17], "900 K": [-14, -14, -15, -21]}, "c": {"300 K": [-7, -7, -7, -2], "600 K": [-14, -14, -13, -7], "900 K": [-19, -19, -18, -12]}}, "conductivity_over_relaxation_time_1e18_per_ohm_m_s": {"300 K": [390, 390, 390, 370], "600 K": [390, 390, 390, 370], "900 K": [390, 390, 390, 380]}, "conductivity_over_relaxation_time_by_axis_1e18_per_ohm_m_s": {"a": {"300 K": [280, 280, 280, 270], "600 K": [280, 280, 280, 260], "900 K": [270, 270, 270, 250]}, "c": {"300 K": [600, 600, 600, 580], "600 K": [620, 620, 620, 590], "900 K": [640, 640, 640, 620]}}, "undoped_seebeck_coefficient_microvolt_per_K": {"300 K": -6, "600 K": -12, "900 K": -17}, "undoped_seebeck_coefficient_with_scattering_by_density_of_states_microvolt_per_K": {"300 K": -10, "600 K": -18, "900 K": -22}, "undoped_seebeck_coefficient_by_axis_microvolt_per_K": {"a": {"300 K": -5, "600 K": -10, "900 K": -14}, "c": {"300 K": -7, "600 K": -14, "900 K": -19}}, "undoped_conductivity_over_relaxation_time_1e18_per_ohm_m_s": {"300 K": 390, "600 K": 390, "900 K": 390}, "undoped_conductivity_over_relaxation_time_by_axis_1e18_per_ohm_m_s": {"a": {"300 K": 280, "600 K": 280, "900 K": 270}, "c": {"300 K": 600, "600 K": 620, "900 K": 640}}, "undoped_carriers_of_each_sign_per_cm3": {"300 K": 2.1e+21, "600 K": 2.2e+21, "900 K": 2.3e+21}, "fermi_level_below_the_valence_band_top_eV": {"300 K": [0.73, 0.73, 0.74, 0.8], "600 K": [0.73, 0.73, 0.74, 0.79], "900 K": [0.73, 0.73, 0.73, 0.79]}, "conductivity_mass_in_electron_masses": {"300 K": [0.29, 0.29, 0.3, 0.34], "600 K": [0.3, 0.3, 0.31, 0.35], "900 K": [0.32, 0.32, 0.33, 0.37]}, "seebeck_mass_in_electron_masses": {"300 K": [0.59, 0.59, 0.59, 0.54], "600 K": [0.57, 0.57, 0.57, 0.54], "900 K": [0.58, 0.58, 0.58, 0.56]}, "overlap_of_these_bands_eV": 1.58}, "structure": {"cell": {"a": 5.44, "c": 3.119}, "sites": [["Dy", "1a", 0, 0, 0], ["Ir", "3g", 0.5, 0, 0.5], ["B", "2c", "1/3", "2/3", 0]], "relaxed_in": "r²SCAN", "starting_structure": "a calculated one from the Materials Project"}, "ground_state": {"method": "r²SCAN", "program": "our DFT code", "energy_above_hull_meV_per_atom": 5, "magnetic_order_without_4f_moments": "none"}, "repeats": [{"of": "Boltzmann transport at a constant relaxation time", "report": ["The f projector that our DFT code uses for Dy was set by agreement with VASP, so the two codes aren't wholly independent here. The interpolation, the sums and what is assumed of the scattering are the same for both codes.", "The bands then have an overlap of 1.58 eV.", "At the same dopings, the Seebeck coefficients in μV/K are −6, −6, −6 and −5 at 300 K; −12, −12, −12 and −11 at 600 K; −17, −17, −17 and −16 at 900 K.", "Undoped, the coefficient is −6 at 300 K; −12 at 600 K; −17 at 900 K.", "The doped conductivities over the relaxation time, in 10¹⁸/(Ω m s), are 390, 390, 390 and 370 at 300 K; 390, 390, 390 and 370 at 600 K; 390, 390, 390 and 370 at 900 K."], "run_times": {"this_calculation": ["Our DFT code, HSE06 single point with band energies, 17 runs (6 atoms, 45 k-points, bands at 6 k-points): 14 to 76 s each on 16 vCPUs (AMD EPYC), summing to 7.9 min.", "BoltzTraP2, band interpolation and Boltzmann transport (6 atoms, 11 bands, 787 irreducible k-points): 60 s on 4 vCPUs (AMD EPYC).", "BoltzTraP2, band interpolation and search for valleys (6 atoms, 11 bands, 787 irreducible k-points): 45 s on 4 vCPUs (AMD EPYC)."]}}], "notes_on_the_results": {"notes": ["The bands are r²SCAN's, corrected by a fit to HSE06's own levels at 104 k-points. Near the edges the fit misses a point that is left out of it by about 29 meV, on average.", "The bands have an overlap of 1.58 eV, against an overlap of 1.52 eV in r²SCAN. A narrow gap or an overlap can change much with the method, and these results with it. The 4f electrons of Dy are held in the core. That leaves out their moments, which would scatter the carriers, and their levels, which may lie in the gap and trap them.", "Within 0.3 eV of their top, the valence bands have maxima at a point near k = (0.5, 0, 0.32) (6 valleys). Here k is in the reciprocal axes of the conventional cell. Valleys with a barrier of under 15 meV between them count as one.", "These bands leave out spin–orbit coupling, which our DFT code can't give with the PAW files that we made to hold 4f in the core. It would change the coefficient wherever it splits or moves a band's edge. In VASP's r²SCAN, the bands have an overlap of 1.43 eV with it, and an overlap of 1.34 eV without.", "BoltzTraP2 interpolated the bands from 787 k-points that symmetry leaves distinct, and misses further points in and around the overlap by about 9 meV.", "If the real crystal has a gap, even HSE06 may leave it too narrow or closed, since the structure was relaxed without one, which can move the bonds that set it.", "The undoped crystal's own electrons and holes change the coefficient by 10 μV/K or more up to 10²¹ per cm³ at 300 K, up to 10²¹ at 600 K and up to 10²¹ at 900 K, and the second set's often at heavier doping and lower temperature too. Those values, of which some even have their sign reversed, hang on the overlap, and on giving electrons and holes the same relaxation time.", "The undoped values hang on the overlap, and the coefficient above all on the assumption that electrons and holes have the same relaxation time.", "No doping that was calculated gives the coefficient the carriers' own sign, so they have no power factor."]}, "run_times": {"this_property": ["Our DFT code, r²SCAN single point with band energies, 8 runs (6 atoms, 832 k-points): from 7 s (bands at 12 k-points) to 14 s (bands at 248 k-points) on 4 vCPUs (AMD EPYC), summing to 81 s.", "Our DFT code, HSE06 single point with band energies, 4 runs (6 atoms, 112 k-points, light settings): from 84 s (bands at 20 k-points) to 2.5 min (bands at 28 k-points) on 16 vCPUs (AMD EPYC), summing to 7.6 min.", "BoltzTraP2, band interpolation and Boltzmann transport (6 atoms, 11 bands, 787 irreducible k-points): 60 s on 4 vCPUs (AMD EPYC).", "BoltzTraP2, band interpolation and search for valleys (6 atoms, 11 bands, 787 irreducible k-points): 46 s on 4 vCPUs (AMD EPYC)."]}}